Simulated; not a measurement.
{"formula": "Pb0.5Sn0.5O", "space_group": "P4/nmm", "property": "random alloy", "of": {"alloy": "Pb1-xSnxO", "x": 0.5}, "method": {"name": "r²SCAN+rVV10 on a special quasirandom cell of 128 atoms, at 0 K and without the entropy of mixing; the gap is HSE06's without spin–orbit coupling, self-consistent on one k-point, plus what a dense mesh adds in the end members, and with degenerate band edges averaged", "program": "The DFT code, and icet 4.0 for the arrangement", "known_error": "In our tests on 56 compounds of Tl, Pb or Bi, HSE06 without spin–orbit coupling missed the measured gap by 0.5 eV on average, and was usually too wide."}, "notes": ["The distances are means over each shared site's 4 nearest atoms.", "The formation energy is relative to fcc Pb, grey Sn and O₂ molecules."], "values": {"band_gap_eV": 0.95, "band_gap_with_spin_orbit_eV": null, "gap_type": "indirect", "valence_top_at": "Γ", "conduction_bottom_at": "M", "bowing_at_this_x_eV": null, "end_members_gaps_in_this_structure_eV": {"PbO": 1.89, "SnO": 0.27}, "mixing_energy_meV_per_atom": -13.9, "interaction_parameter_eV_per_shared_site": -0.111, "formation_energy_eV_per_atom": -1.363, "density_g_per_cm3": 7.99, "volume_Å3_per_atom": 18.6, "volume_above_vegards_law_percent": 0.8, "mean_nearest_neighbour_distances_Å": {"Pb–O": 2.33, "Sn–O": 2.2}}, "structure": {"origin_choice": 2, "cell": {"a": 3.88, "c": 4.943}, "sites": [[{"Pb": 0.5, "Sn": 0.5}, "2c", 0.25, 0.25, 0.2363], ["O", "2a", 0.75, 0.25, 0]], "relaxed_in": "r²SCAN+rVV10", "starting_structure": "one between the relaxed PbO and SnO, both begun in the structure of PbO, which is a measured one from the Crystallography Open Database"}, "ground_state": {"method": "r²SCAN+rVV10", "program": "dft", "energy_above_hull_meV_per_atom": 102}, "notes_on_the_results": {"notes": ["The gap with spin–orbit coupling has no value, since the coupling may have inverted r²SCAN+rVV10's bands, whose gap is 0.64 eV without it. Taken as it stands, the coupling's change of −0.05 eV would give 0.90 eV.", "The bowing has no value, since SnO's gap is so narrow that its bands may be inverted. Taken as they stand, the gaps would give 0.53 eV.", "Among measured and predicted phases the hull is of SnO2 (P4_2/mnm) and Pb, and lies 116 meV per atom below the end members in this structure, from which the mixing energy is taken.", "The structure is the supercell's average, in PbO's symmetry, and the atoms lie up to 0.14 Å from its sites. A learned potential took the relaxation's first steps, and DFT finished it.", "Another structure of this formula, one from Alexandria in space group P4mm, lies 7 meV per atom below the crystal. That structure has a formation energy of −1.370 eV per atom and 18.3 Å³ per atom, and is listed with 4 atoms in its primitive cell. On its own mesh of k-points, that structure's gap is 0.9 eV in r²SCAN+rVV10 (a full calculation, which looks between those k-points, may find it up to 1 eV narrower, or closed)."]}, "run_times": {"this_property": ["r²SCAN+rVV10 single point, 2 runs (4 atoms): 2 s (72 k-points) and 3 s (96 k-points, spin-polarised) on 4 vCPUs (AMD EPYC).", "r²SCAN+rVV10 relaxation, 3 runs (4 atoms): from 3 s (108 k-points, 4 steps) to 4 s (490 k-points, 2 steps) on 4 vCPUs (AMD EPYC), summing to 11 s.", "r²SCAN+rVV10 single point with band energies, 2 runs (4 atoms, 108 k-points): 3 s (bands at 13 k-points) and 5 s (bands at 89 k-points) on 4 vCPUs (AMD EPYC).", "r²SCAN+rVV10+SOC single point with band energies (4 atoms, 72 k-points, bands at 13 k-points): 3 s on 4 vCPUs (AMD EPYC).", "The learned potential PET-MAD, first guess at the structure, which DFT may not use (4 atoms): 8 s on 4 vCPUs (Intel Xeon).", "r²SCAN+rVV10 single point, 5 runs (4 atoms): from 3 s (192 k-points, light settings) to 7 s (108 k-points, spin-polarised) on 4 vCPUs (AMD EPYC), summing to 24 s.", "r²SCAN+rVV10 relaxation, 3 runs (4 atoms): from 5 s (588 k-points, 2 steps) to 6 s (588 k-points, 6 steps) on 4 vCPUs (AMD EPYC), summing to 17 s.", "r²SCAN+rVV10 relaxation (128 atoms, 2×2×2 k-mesh, 7 steps): 3.3 min on 16 vCPUs (Intel Xeon).", "r²SCAN+rVV10 single point with band energies, 4 runs (4 atoms): from 3 s (320 k-points, bands at 12 k-points) to 5 s (320 k-points, bands at 175 k-points) on 4 vCPUs (AMD EPYC), summing to 14 s.", "r²SCAN+rVV10 single point with band energies, 2 runs: 3 s (4 atoms, 320 k-points, bands at 899 k-points) and 21 s (128 atoms, 1 k-point, bands at 3 k-points) on 16 vCPUs (AMD EPYC).", "The learned potential PET-MAD, relaxations of the shaken end members, with the choice of their supercell (128 atoms): 71 s on 4 vCPUs (Intel Xeon).", "HSE06 single point with band energies, 4 runs (4 atoms, bands at 3 k-points): from 4 s to 15 s (both of those: 216 k-points) on 16 vCPUs, summing to 37 s.", "icet and the learned potential PET-MAD, search for a special quasirandom structure, and its relaxation to start DFT from (128 atoms): 74 s on 4 vCPUs (Intel Xeon).", "r²SCAN+rVV10+SOC single point with band energies, 2 runs (4 atoms, 32 k-points, bands at 3 k-points): 5 s each on 4 vCPUs (AMD EPYC).", "r²SCAN+rVV10+SOC single point with band energies (128 atoms, 1 k-point, bands at 2 k-points): 1.8 min on 16 vCPUs (AMD EPYC).", "HSE06 single point with unfolded bands (128 atoms, 1 k-point, bands at 3 k-points): 2.0 h on 32 vCPUs (Intel Xeon).", "Together these used 65 vCPU-hours.", "Of these, the runs added for a random alloy's supercell (methods run: r²SCAN+rVV10, a learned potential, HSE06, r²SCAN+rVV10+SOC) used 65 vCPU-hours.", "A calculation may also rest on runs that weren't added for it.", "Its runs, timed or not, include those on its pure end members."]}}